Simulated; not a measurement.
{"series": "Responses to fields and strains: HfO2 with n Ba on cation sites and n anion vacancies, in a cell of 32 formula units, stress-free", "what_changes": "the number n", "about": "These values are gathered from the members' own records, and the series may have further members that aren't given here. A pair of members is compared in the methods that have both. The methods disagree on it if two put it in opposite orders, each by more than any stated margin, and it's otherwise too close to tell if one is within that margin. Signs are counted likewise. A percentage is null where the mean size is within the margin. Agreement between methods doesn't show that they're right.", "quantities": [{"quantity": "the polar phase's mean static permittivity", "methods_and_checks": ["DFT, for one domain at 0 K, from structures that the learned potential PET-MAD proposed. Each functional has its own relaxations. Against measurements, the static permittivity of stress-free cells in r²SCAN+rVV10 had errors of −31 to +145% (8 values) in HfO2 and its alloys and −11 to +27% (6 values) in ZrO2 and its alloys."], "members": [{"member": "n = 0 (Hf32O64)", "r²SCAN+rVV10": 20.9, "r²SCAN": 21.6, "PBEsol": 22.3, "LDA": 21.1, "HSE06": 20.8}, {"member": "n = 1 (Hf31BaO63)", "r²SCAN+rVV10": 21.3, "r²SCAN": 22.0, "PBEsol": 22.6, "LDA": 21.4, "HSE06": 21.3}, {"member": "n = 2 (Hf30Ba2O62)", "r²SCAN+rVV10": 21.6, "r²SCAN": 22.5, "PBEsol": 23.0, "LDA": 21.7, "HSE06": 22.0}, {"member": "n = 3 (Hf29Ba3O61)", "note": "Its own record lists a doubt. Of two searches for the stress-free polar phase, before any neutral vacancy was added, the less distorted cell was kept, which lay 13% of the way to another phase or variant. The other, at 27%, was 37 meV per formula unit lower in r²SCAN+rVV10.", "r²SCAN+rVV10": 22.2, "r²SCAN": 23.4, "PBEsol": 23.7, "LDA": 22.0, "HSE06": 23.1}], "agreement": {"margin": 0.2, "all methods": {"on_each_member's_sign": {"agree": 4, "disagree": 0}, "on_each_pair's_order": {"agree": 6, "disagree": 0}}, "r²SCAN against r²SCAN+rVV10": {"on_each_member's_sign": {"agree": 4, "disagree": 0}, "on_each_pair's_order": {"agree": 6, "disagree": 0}, "mean_difference": 0.875, "mean_absolute_difference_as_percent_of_the_mean_size": 4.1, "mean_absolute_difference_in_changes_between_members_as_percent_of_their_mean_size": 40.5}, "PBEsol against r²SCAN+rVV10": {"on_each_member's_sign": {"agree": 4, "disagree": 0}, "on_each_pair's_order": {"agree": 6, "disagree": 0}, "mean_difference": 1.4, "mean_absolute_difference_as_percent_of_the_mean_size": 6.5, "mean_absolute_difference_in_changes_between_members_as_percent_of_their_mean_size": 14.3}, "LDA against r²SCAN+rVV10": {"on_each_member's_sign": {"agree": 4, "disagree": 0}, "on_each_pair's_order": {"agree": 6, "disagree": 0}, "mean_difference": 0.05, "mean_absolute_difference_as_percent_of_the_mean_size": 0.7, "mean_absolute_difference_in_changes_between_members_as_percent_of_their_mean_size": 28.6}, "HSE06 against r²SCAN+rVV10": {"on_each_member's_sign": {"agree": 4, "disagree": 0}, "on_each_pair's_order": {"agree": 6, "disagree": 0}, "mean_difference": 0.3, "mean_absolute_difference_as_percent_of_the_mean_size": 1.6, "mean_absolute_difference_in_changes_between_members_as_percent_of_their_mean_size": 81.0}}}, {"quantity": "the polar phase's e33, in C/m²", "methods_and_checks": ["DFT, for one domain at 0 K, from structures that the learned potential PET-MAD proposed. Each functional has its own relaxations. Signs are for an axis along the polarisation, as counted from the fluorite structure. This quantity wasn't checked against measurements in HfO2 or ZrO2."], "members": [{"member": "n = 0 (Hf32O64)", "r²SCAN+rVV10": -1.4, "r²SCAN": -1.27, "PBEsol": -1.34, "LDA": -1.47, "HSE06": -1.3}, {"member": "n = 1 (Hf31BaO63)", "r²SCAN+rVV10": -1.41, "r²SCAN": -1.29, "PBEsol": -1.35, "LDA": -1.51, "HSE06": -1.31}, {"member": "n = 2 (Hf30Ba2O62)", "r²SCAN": -1.36, "PBEsol": -1.43, "LDA": -1.6, "HSE06": -1.4}, {"member": "n = 3 (Hf29Ba3O61)", "note": "Its own record lists a doubt. Of two searches for the stress-free polar phase, before any neutral vacancy was added, the less distorted cell was kept, which lay 13% of the way to another phase or variant. The other, at 27%, was 37 meV per formula unit lower in r²SCAN+rVV10.", "r²SCAN": -1.72, "PBEsol": -1.65, "LDA": -1.65, "HSE06": -1.92}]}, {"quantity": "the polar phase's d33 with its plane clamped, in pm/V", "methods_and_checks": ["DFT, for one domain at 0 K, from structures that the learned potential PET-MAD proposed. Each functional has its own relaxations. Signs are for an axis along the polarisation, as counted from the fluorite structure. This quantity wasn't checked against measurements in HfO2 or ZrO2."], "members": [{"member": "n = 0 (Hf32O64)", "r²SCAN+rVV10": -3.42, "r²SCAN": -3.1, "PBEsol": -3.42, "LDA": -3.64, "HSE06": -3.11}, {"member": "n = 1 (Hf31BaO63)", "r²SCAN+rVV10": -3.72, "r²SCAN": -3.37, "PBEsol": -3.71, "LDA": -4.02, "HSE06": -3.4}, {"member": "n = 2 (Hf30Ba2O62)", "r²SCAN": -3.96, "PBEsol": -4.35, "LDA": -4.69, "HSE06": -4.07}, {"member": "n = 3 (Hf29Ba3O61)", "note": "Its own record lists a doubt. Of two searches for the stress-free polar phase, before any neutral vacancy was added, the less distorted cell was kept, which lay 13% of the way to another phase or variant. The other, at 27%, was 37 meV per formula unit lower in r²SCAN+rVV10.", "r²SCAN": -5.92, "PBEsol": -5.8, "LDA": -5.38, "HSE06": -6.91}]}, {"quantity": "the tetragonal phase's mean static permittivity", "methods_and_checks": ["DFT, for one domain at 0 K, from structures that the learned potential PET-MAD proposed. Each functional has its own relaxations. Against measurements, the static permittivity of stress-free cells in r²SCAN+rVV10 had errors of −31 to +145% (8 values) in HfO2 and its alloys and −11 to +27% (6 values) in ZrO2 and its alloys."], "members": [{"member": "n = 0 (Hf32O64)", "r²SCAN+rVV10": 79.6, "r²SCAN": 122.1, "PBEsol": 85.4, "LDA": 56.2, "HSE06": 81.3}, {"member": "n = 1 (Hf31BaO63)", "note": "In every method the tetragonal cell has distorted with the cell's own period, and only 48 to 55% of the Hf and Zr that could have eight bonds keep them. That can halve its permittivity.", "r²SCAN+rVV10": 34.0, "r²SCAN": 35.2, "PBEsol": 36.1, "LDA": 34.6, "HSE06": 33.9}, {"member": "n = 2 (Hf30Ba2O62)", "note": "In every method the tetragonal cell has distorted with the cell's own period, and only 31 to 36% of the Hf and Zr that could have eight bonds keep them. That can halve its permittivity.", "r²SCAN+rVV10": 26.6, "r²SCAN": 27.3, "PBEsol": 28.0, "LDA": 27.3, "HSE06": 26.5}, {"member": "n = 3 (Hf29Ba3O61)", "note": "In every method the tetragonal cell has distorted with the cell's own period, and only 33 to 39% of the Hf and Zr that could have eight bonds keep them. That can halve its permittivity.", "r²SCAN+rVV10": 29.5, "r²SCAN": 33.5, "PBEsol": 31.8, "LDA": 29.4, "HSE06": 33.5}], "agreement": {"margin": 0.6, "all methods": {"on_each_member's_sign": {"agree": 4, "disagree": 0}, "on_each_pair's_order": {"agree": 5, "disagree": 0, "too_close_to_tell": 1}}, "r²SCAN against r²SCAN+rVV10": {"on_each_member's_sign": {"agree": 4, "disagree": 0}, "on_each_pair's_order": {"agree": 6, "disagree": 0}, "mean_difference": 12.1, "mean_absolute_difference_as_percent_of_the_mean_size": 28.5, "mean_absolute_difference_in_changes_between_members_as_percent_of_their_mean_size": 78.4}, "PBEsol against r²SCAN+rVV10": {"on_each_member's_sign": {"agree": 4, "disagree": 0}, "on_each_pair's_order": {"agree": 6, "disagree": 0}, "mean_difference": 2.9, "mean_absolute_difference_as_percent_of_the_mean_size": 6.8, "mean_absolute_difference_in_changes_between_members_as_percent_of_their_mean_size": 8.2}, "LDA against r²SCAN+rVV10": {"on_each_member's_sign": {"agree": 4, "disagree": 0}, "on_each_pair's_order": {"agree": 6, "disagree": 0}, "mean_difference": -5.55, "mean_absolute_difference_as_percent_of_the_mean_size": 14.6, "mean_absolute_difference_in_changes_between_members_as_percent_of_their_mean_size": 44.6}, "HSE06 against r²SCAN+rVV10": {"on_each_member's_sign": {"agree": 4, "disagree": 0}, "on_each_pair's_order": {"agree": 5, "disagree": 0, "too_close_to_tell": 1}, "mean_difference": 1.38, "mean_absolute_difference_as_percent_of_the_mean_size": 3.5, "mean_absolute_difference_in_changes_between_members_as_percent_of_their_mean_size": 8.6}}}, {"quantity": "the monoclinic phase's mean static permittivity", "methods_and_checks": ["DFT, for one domain at 0 K, from structures that the learned potential PET-MAD proposed. Each functional has its own relaxations. Against measurements, the static permittivity of stress-free cells in r²SCAN+rVV10 had errors of −31 to +145% (8 values) in HfO2 and its alloys and −11 to +27% (6 values) in ZrO2 and its alloys."], "members": [{"member": "n = 0 (Hf32O64)", "r²SCAN+rVV10": 17.3, "r²SCAN": 17.6, "PBEsol": 18.2, "LDA": 17.5, "HSE06": 17.0}, {"member": "n = 1 (Hf31BaO63)", "r²SCAN+rVV10": 17.6, "r²SCAN": 18.0, "PBEsol": 18.6, "LDA": 17.7, "HSE06": 17.4}, {"member": "n = 2 (Hf30Ba2O62)", "r²SCAN+rVV10": 18.5, "r²SCAN": 19.1, "PBEsol": 19.3, "LDA": 18.3, "HSE06": 18.6}, {"member": "n = 3 (Hf29Ba3O61)", "r²SCAN+rVV10": 18.3, "r²SCAN": 19.0, "PBEsol": 19.5, "LDA": 18.3, "HSE06": 18.4}], "agreement": {"margin": 0.2, "all methods": {"on_each_member's_sign": {"agree": 4, "disagree": 0}, "on_each_pair's_order": {"agree": 4, "disagree": 0, "too_close_to_tell": 2}}, "r²SCAN against r²SCAN+rVV10": {"on_each_member's_sign": {"agree": 4, "disagree": 0}, "on_each_pair's_order": {"agree": 5, "disagree": 0, "too_close_to_tell": 1}, "mean_difference": 0.5, "mean_absolute_difference_as_percent_of_the_mean_size": 2.8, "mean_absolute_difference_in_changes_between_members_as_percent_of_their_mean_size": 32.6}, "PBEsol against r²SCAN+rVV10": {"on_each_member's_sign": {"agree": 4, "disagree": 0}, "on_each_pair's_order": {"agree": 5, "disagree": 0, "too_close_to_tell": 1}, "mean_difference": 0.975, "mean_absolute_difference_as_percent_of_the_mean_size": 5.4, "mean_absolute_difference_in_changes_between_members_as_percent_of_their_mean_size": 30.2}, "LDA against r²SCAN+rVV10": {"on_each_member's_sign": {"agree": 4, "disagree": 0}, "on_each_pair's_order": {"agree": 4, "disagree": 0, "too_close_to_tell": 2}, "mean_difference": 0.025, "mean_absolute_difference_as_percent_of_the_mean_size": 0.7, "mean_absolute_difference_in_changes_between_members_as_percent_of_their_mean_size": 30.2}, "HSE06 against r²SCAN+rVV10": {"on_each_member's_sign": {"agree": 4, "disagree": 0}, "on_each_pair's_order": {"agree": 5, "disagree": 0, "too_close_to_tell": 1}, "mean_difference": -0.075, "mean_absolute_difference_as_percent_of_the_mean_size": 1.0, "mean_absolute_difference_in_changes_between_members_as_percent_of_their_mean_size": 34.9}}}]}